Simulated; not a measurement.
{"formula": "TiFeNiIr", "space_group": "Pmmm", "property": "orbital make-up of the electronic states", "method": {"name": "r²SCAN, with Löwdin's projections of the states", "program": "our DFT code", "known_error": "In our tests on 61 crystals, our DFT code and VASP agreed within 0.05 eV on a centre and 1 point on a share nine times in ten, but another choice of orbitals often changes a share by 10 to 60% of itself, and typically moves a centre by 0.1 eV, or by 0.3 for an early metal's d and 0.7 for a metal's p."}, "notes": ["Our DFT code projects the states on free atoms' orbitals, made orthogonal by Löwdin's method, and our own script averages over energy, so counts and shares are approximate.", "A shell's centre is the mean energy of the middle 80% of its filled states, over all its element's atoms, and its marks are the means around their 10% and 90% points. Its count includes its share of the bonds, so a formally empty shell has one too.", "Energies are from the Fermi level, and states are counted down to −12 eV, or −17 for Ti 3d. A shell may have gaps between its marks, so its centre is a mean and needn't be a level. Weight in a distant band can pull a mark far out, and the centre too.", "Densities of states are of both spins, and are converged to about 5%, except beside narrow peaks and in dips. Those at the Fermi level are averaged over about 0.1 eV, so beside a steep edge they take in its tail.", "The rest of the states lies in shells that aren't named, such as most elements' outer s, or in no orbital, as between the atoms. Most metals' empty p shells aren't projected on, so their neighbours' counts and shares take in part of that weight.", "These states are calculated without spin–orbit coupling, which would split Ir 5d.", "The remaining notes are on the crystal's structure and ground state.", "r²SCAN puts the magnetic metals Cr, Fe and Co too low in energy beside many of their compounds, so one that has been made can seem unstable, most of all where that element is among its competing phases.", "r²SCAN can give a metal moments that are too large, or that the real one lacks, and can choose the wrong order."], "structure": {"cell": {"a": 3.624, "b": 3.73, "c": 3.829}, "sites": [["Ti", "1a", 0, 0, 0], ["Fe", "1g", 0, 0.5, 0.5], ["Ni", "1d", 0.5, 0, 0.5], ["Ir", "1f", 0.5, 0.5, 0]], "relaxed_in": "r²SCAN", "starting_structure": "a calculated one from the Alexandria database"}, "values": {"filled_shells": {"Ti 3d": {"electrons_per_atom": 2.9, "centre_eV": -2.6, "lower_mark_eV": -5.1, "upper_mark_eV": -0.5}, "Fe 3d": {"electrons_per_atom": 6.6, "centre_eV": -2.84, "lower_mark_eV": -4.8, "upper_mark_eV": -0.6}, "Ni 3d": {"electrons_per_atom": 8.8, "centre_eV": -2.04, "lower_mark_eV": -3.9, "upper_mark_eV": -0.8}, "Ir 5d": {"electrons_per_atom": 8.1, "centre_eV": -3.35, "lower_mark_eV": -5.2, "upper_mark_eV": -1.1}}, "states_at_the_fermi_level_per_eV_per_atom": 0.54, "mean_states_per_eV_per_atom_in_ranges_from_the_fermi_level": {"−1.5 to 0 eV": 1.13, "−0.3 to 0 eV": 0.69, "0 to 0.3 eV": 0.46, "0 to 1.5 eV": 0.72}, "shares_at_the_fermi_level_percent": {"Fe 3d": 38, "Ti 3d": 19, "Ni 3d": 17, "Ir 5d": 14, "the rest": 12}, "states_at_the_fermi_level_per_eV_per_atom_of_its_element": {"Ti 3d": 0.41, "Fe 3d": 0.83, "Ni 3d": 0.37, "Ir 5d": 0.31}}, "ground_state": {"method": "r²SCAN", "program": "our DFT code", "energy_above_hull_meV_per_atom": 55, "magnetic_order": "ferromagnetic"}, "notes_on_the_results": {"notes": ["Within 1.5 eV of the Fermi level the density of states, per eV and atom and averaged over about 0.1 eV, is highest (1.95) at the lower end of that range. Within 1.5 eV of the Fermi level it is lowest (0.35) at +0.45 eV."]}, "run_times": {"this_property": ["Our DFT code, r²SCAN single point with density of states (4 atoms, 900 k-points, 5,508-point k-mesh for the density of states, spin-polarised): 27 s on 16 vCPUs (AMD EPYC)."]}}